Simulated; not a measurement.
{"film": "amorphous In–Ga oxide (In:Ga = 1:5)", "defect": "one added H", "method": "Plane-wave PAW DFT in VASP 6.6.1, with the potentials In_d, Ga_d_GW, Zn, O and H, at 450 eV, in a periodic amorphous cell of about 72 metal atoms, made self-consistent at the one k-point (¼, ¼, ¼). Each run begins with a rough one in PBEsol, which in a charged cell gives a BRMIX warning, as it starts from neutral atoms. Every run is a single point at a structure that r²SCAN relaxed in our DFT code, in a cell that a learned potential had quenched. A defect's structure is a minimum from a search about one site. It needn't be the lowest there, nor its charge the stable one. The cell has one defect for about 100 O, and a uniform background cancels any charge. Its O are matched to the perfect film's by the least movement, which also names any vacant site, and a distance from the defect is from the nearest of that site and its H. r²SCAN and LAK are meta-GGAs, and HSE06 is a screened hybrid. A hyperfine coupling, as ESR or ENDOR sees it, is between the cell's one unpaired electron and a nucleus, with the atoms at rest, scalar relativity and no spin–orbit coupling. It has an isotropic (Fermi contact) part and a dipolar one, and its principal values include both. The core's polarisation is included for O, and left out for the metals. The nuclear g-factors are 5.586 for ¹H, −0.758 for ¹⁷O, 1.231 for ¹¹⁵In, 1.344 for ⁶⁹Ga and 0.350 for ⁶⁷Zn, from PySCF's table. An atom's spin is that within its own sphere, so the atoms' spins add up to less than one, and H's small sphere holds only about 37% of a neutral H atom's. The spread is the share of the atoms over which the spin lies, by the participation ratio of their spins' sizes. The pattern's standard deviation is that in field of all the ESR lines together, resolved splittings included, from the couplings of all the cell's In, Ga and H, taken as those isotopes, over all directions, at a g of 2 and in a much greater field. It isn't one line's width, and where one nucleus gives most of it, ESR may see separate lines. In, Ga and Zn count as bonded to O within 2.65, 2.35 and 2.5 Å, and to H within 2.45, 2.2 and 2.25, and H to O within 1.3.", "film's_making": "The film is modelled by 8 cubic, periodic and stoichiometric cells of 180 atoms, with no surface and no hydrogen of their own. A learned potential cooled each from a melt, at 10 K/ps from 1,900 to 700 K, at no pressure. r²SCAN relaxed the cells to zero pressure, though a cube keeps a shear stress of about 1 GPa, and aged them: it put a vacancy (neutral, and +2) or a proton at each O, or a hydride beside each metal atom, relaxed, undid that and relaxed again, and kept any form that was over 0.04 eV lower with no O–O or metal–metal bond. A wider search can still find lower ones. A sputtered or ALD film isn't made so, and its structure may differ.", "known_errors": "Such a form is almost never the stable one, and many sites have none. Of about 2,100, 99% lay over the mean of the two neighbouring charges in HSE06, and a neutral H atom by 1.7 to 3.2 eV. In eight small radicals in r²SCAN, each element's largest principal values were on average within 3% of those of PySCF with all electrons. In another, whose spin lies in a p orbital of O, r²SCAN's isotropic part there was 50% too large, and HSE06's 4%. At a Zn with spin in its d shell, the core's term that is left out can exceed the isotropic coupling. In six defects' cells in r²SCAN, four k-points moved the largest isotropic coupling by at most 3%, though in three the gap closed, so a larger cell, which wasn't tried, might not hold the electron so. LAK's and HSE06's values are at r²SCAN's structure, and would differ at their own. No second code has repeated a film.", "lab_check": "Against the largest principal values at ten nuclei, of interstitial Zn in ZnSe, H in CaF₂, muonium in MgO and the radicals ZnH, GaO and InO, HSE06's median miss was 5%, with eight within 30%, which passes our bars of 15% and three quarters. r²SCAN's was 5%, and LAK's 6%. But the only Ga and In among them, in GaO and InO, were 46 and 68% too small in HSE06, 30 and 44% in r²SCAN, and 10 and 12% in LAK. We found no measured coupling of a vacancy, or in a film.", "series": "Hyperfine couplings: added H atoms in amorphous In–Ga oxide (In:Ga = 1:5)", "cell": {"name": "cell 4, site 106", "atoms_with_no_defect": "In12 Ga60 O108", "side_Å": 13.06, "film's_density_g/cm³": 5.5}, "charge": "0", "hydrogen_is": "H on metal", "atoms_within_4_Å_of_the_defect_or_described_below,_by_their_numbers_in_this_cell,_xyz_in_Å": "H 180: 0.00 0.00 0.00; O 86: 0.05 -1.92 0.09; Ga 19: 0.24 -1.17 1.76; Ga 34: 1.78 1.04 0.67; O 106: 2.12 -0.14 -0.76; O 123: 0.30 2.00 1.39; O 169: -2.16 1.36 0.01; O 145: -1.58 -0.87 2.04; O 82: 1.72 -0.17 2.14; Ga 63: -0.89 2.72 0.17; Ga 62: 1.83 -2.10 -0.81; In 8: -2.02 -2.27 -0.53; O 88: -2.18 -0.86 -2.07; O 121: 0.21 2.91 -1.28; Ga 26: -2.86 0.31 1.39; O 116: 0.19 0.53 -3.17; Ga 45: -2.70 0.85 -1.67; Ga 22: 1.98 0.09 -2.85; O 77: 1.77 -1.79 -2.66; O 158: 3.09 2.20 0.20; Ga 25: -1.15 -0.61 -3.62; O 151: -3.80 -0.85 0.31; O 159: 0.13 -2.19 3.29; O 173: 2.96 -2.58 0.70", "about_this_form": ["This form is a minimum in r²SCAN, but not in HSE06. Relaxing it in HSE06 in our DFT code led to another structure, with a move of 0.5 Å. All values here, HSE06's included, are at r²SCAN's structure."], "electrons": "one fewer than O²⁻, OH⁻, H⁻ and H₂ need, as with a neutral H atom or a hole on O", "spin's_spread": {"r²SCAN": 0.02, "LAK": 0.021, "HSE06": 0.019}, "atom_with_the_most_spin_in_its_sphere": {"r²SCAN": "H 180", "LAK": "H 180", "HSE06": "H 180"}, "nuclei,_which_are_any_H_and_the_atoms_with_the_most_spin_or_contact_density": [{"nucleus": "¹H of atom 180", "neighbours_(and_how_many_O_each_metal_has)": "Ga at 2.13 Å (4 O), Ga at 2.17 Å (4 O); nearest O at 1.93 and 2.25 Å", "spin_in_s,_p_and_d": {"r²SCAN": "0.288 0.002 0.000", "LAK": "0.290 0.002 0.000", "HSE06": "0.292 0.001 0.000"}, "isotropic_coupling_MHz": {"r²SCAN": 1114, "LAK": 1116, "HSE06": 1111}, "principal_values_MHz": {"r²SCAN": [1106, 1113, 1121], "LAK": [1108, 1115, 1124], "HSE06": [1104, 1111, 1119]}}, {"nucleus": "¹⁷O of atom 86", "neighbours_(and_how_many_O_each_metal_has)": "Ga at 1.84 Å (4 O), Ga at 1.99 Å (5 O), In at 2.19 Å (5 O); H at 1.93 Å", "from_the_defect_Å": 1.93, "in_the_perfect_film": "Ga at 1.82 Å (4 O), Ga at 1.97 Å (5 O), In at 2.19 Å (5 O)", "moved_from_there_Å": 0.13, "spin_in_s,_p_and_d": {"r²SCAN": "0.009 0.173 0.000", "LAK": "0.009 0.190 0.000", "HSE06": "0.009 0.166 0.000"}, "isotropic_coupling_MHz": {"r²SCAN": -71, "HSE06": -66}, "principal_values_MHz": {"r²SCAN": [-35, -37, -140], "LAK": [-43, -45, -151], "HSE06": [-32, -33, -133]}}, {"nucleus": "¹⁷O of atom 106", "neighbours_(and_how_many_O_each_metal_has)": "Ga at 1.88 Å (4 O), Ga at 1.98 Å (5 O), Ga at 2.10 Å (5 O), Ga at 2.23 Å (6 O); H at 2.25 Å", "from_the_defect_Å": 2.25, "in_the_perfect_film": "Ga at 1.86 Å (4 O), Ga at 1.97 Å (5 O), Ga at 2.11 Å (5 O), Ga at 2.30 Å (5 O)", "moved_from_there_Å": 0.05, "spin_in_s,_p_and_d": {"r²SCAN": "0.004 0.069 0.000", "LAK": "0.004 0.072 0.000", "HSE06": "0.004 0.067 0.000"}, "isotropic_coupling_MHz": {"r²SCAN": -30.4, "LAK": -34.0, "HSE06": -28.6}, "principal_values_MHz": {"r²SCAN": [-16.0, -16.4, -58.8], "LAK": [-19.8, -20.2, -62.0], "HSE06": [-14.6, -14.9, -56.1]}}, {"nucleus": "⁶⁹Ga of atom 19", "neighbours": "O at 1.83, 1.84, 1.85 and 1.87 Å; H at 2.13 Å; nearest metal Ga at 2.78 Å", "from_the_defect_Å": 2.13, "in_the_perfect_film": "O at 1.82, 1.83, 1.85 and 1.86 Å; nearest metal Ga at 2.77 Å", "moved_from_there_Å": 0.04, "spin_in_s,_p_and_d": {"r²SCAN": "-0.006 -0.006 0.007", "LAK": "-0.006 -0.007 0.006", "HSE06": "-0.006 -0.005 0.007"}, "isotropic_coupling_MHz": {"r²SCAN": -103, "LAK": -112, "HSE06": -101}, "principal_values_MHz": {"r²SCAN": [-96, -104, -109], "LAK": [-105, -113, -119], "HSE06": [-93, -103, -107]}}, {"nucleus": "¹¹⁵In of atom 8", "from_the_defect_Å": 3.09, "in_the_perfect_film": "O at 2.10, 2.11, 2.13, 2.19 and 2.40 Å; nearest metal Ga at 3.33 Å", "moved_from_there_Å": 0.04, "spin_in_s,_p_and_d": {"r²SCAN": "-0.002 -0.002 0.000", "LAK": "-0.002 -0.003 0.000", "HSE06": "-0.002 -0.002 0.000"}, "isotropic_coupling_MHz": {"r²SCAN": -44.8, "LAK": -51.1, "HSE06": -41.1}, "principal_values_MHz": {"r²SCAN": [-43.5, -43.7, -47.2], "LAK": [-49.2, -49.5, -54.6], "HSE06": [-39.9, -40.2, -43.1]}}, {"nucleus": "⁶⁹Ga of atom 62", "neighbours": "O at 1.88, 1.89, 1.94, 1.98 and 1.99 Å; nearest metal Ga at 2.80 Å", "from_the_defect_Å": 2.9, "in_the_perfect_film": "O at 1.89, 1.89, 1.97, 1.97 and 1.97 Å; nearest metal Ga at 2.82 Å", "moved_from_there_Å": 0.11, "spin_in_s,_p_and_d": {"r²SCAN": "-0.002 -0.002 0.001", "LAK": "-0.002 -0.003 0.001", "HSE06": "-0.001 -0.002 0.001"}, "isotropic_coupling_MHz": {"r²SCAN": -27.6, "LAK": -33.8, "HSE06": -24.1}, "principal_values_MHz": {"r²SCAN": [-26.9, -27.8, -28.0], "LAK": [-33.1, -33.7, -34.5], "HSE06": [-23.5, -24.3, -24.5]}}, {"nucleus": "⁶⁹Ga of atom 34", "neighbours": "O at 1.81, 1.88, 1.90 and 1.91 Å; H at 2.17 Å; nearest metal Ga at 2.90 Å", "from_the_defect_Å": 2.17, "in_the_perfect_film": "O at 1.79, 1.86, 1.89 and 1.91 Å; nearest metal Ga at 2.93 Å", "moved_from_there_Å": 0.11, "spin_in_s,_p_and_d": {"r²SCAN": "-0.005 -0.003 0.009", "LAK": "-0.005 -0.004 0.008", "HSE06": "-0.005 -0.003 0.009"}, "isotropic_coupling_MHz": {"r²SCAN": -86.8, "LAK": -89.5, "HSE06": -87.3}, "principal_values_MHz": {"r²SCAN": [-79.2, -89.5, -91.8], "LAK": [-81.7, -92.7, -94.2], "HSE06": [-79.0, -90.6, -92.5]}}], "ESR_pattern's_standard_deviation_mT": {"whole": {"r²SCAN": 21.2, "LAK": 21.5, "HSE06": 21.0}, "without_the_nucleus_that_adds_most": {"r²SCAN": 7.2, "LAK": 8.0, "HSE06": 6.9}}, "run_times": ["r²SCAN single point with spin, and hyperfine couplings, in VASP (181 atoms): 1,947 s on 16 vCPUs (Intel Xeon).", "LAK single point with spin, and hyperfine couplings, in VASP (181 atoms): 2,576 s on 16 vCPUs (AMD EPYC).", "HSE06 single point with spin, and hyperfine couplings, in VASP (181 atoms): 3,697 s on 32 vCPUs (Intel Xeon)."]}